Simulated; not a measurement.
{"formula": "Na4LiReO6", "space_group": "C2/m", "property": "Bader charges", "method": {"name": "r²SCAN, with Bader's analysis of the density", "program": "our DFT code", "known_error": "In our tests on over 100 crystals, our DFT code's and VASP's mean charges of an element differed by 0.01 e in the median, and by about 0.3 e at most, in perchlorates, where our DFT code's match a calculation with all the electrons."}, "notes": ["Sites are numbered by element in the order of the structure's list, and are given only where an element's atoms differ by 0.05 e or more.", "A Bader charge is not an oxidation state: in a salt it's usually smaller, and in an alloy it also counts how the atoms share the space.", "Our own script averages the atoms' charges, and gives any maximum of the density on a bond between two like atoms of a non-metal or metalloid to those atoms.", "The values leave out spin–orbit coupling.", "The remaining notes are on the crystal's structure and ground state.", "The gap in r²SCAN is typically 20 to 30% too narrow, by our tests."], "values": {"mean_charges_e": {"Na": 0.87, "Li": 0.91, "Re": 3.11, "O": -1.25}, "charges_of_unlike_sites_e": {"O1": -1.2, "O2": -1.27}, "mean_basin_volumes_Å3": {"Na": 7.7, "Li": 3.5, "Re": 8.6, "O": 15.5}}, "structure": {"cell": {"a": 5.62, "b": 9.626, "c": 5.554, "beta": 115.5}, "sites": [["Na", "4g", 0, 0.3227, 0], ["Na", "4h", 0, 0.1668, 0.5], ["Li", "2a", 0, 0, 0], ["Re", "2d", 0, 0.5, 0.5], ["O", "4i", 0.3058, 0, 0.6999], ["O", "8j", 0.2284, 0.3626, 0.7301]], "relaxed_in": "r²SCAN", "starting_structure": "a calculated one from the Open Quantum Materials Database"}, "ground_state": {"method": "r²SCAN", "program": "our DFT code", "energy_above_hull_meV_per_atom": 14, "magnetic_order": "none"}, "run_times": {"this_property": ["Our DFT code, r²SCAN single point with Bader charges (12 atoms, 7×7×7 k-mesh): 37 s on 4 vCPUs (Intel Xeon)."]}}